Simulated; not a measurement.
{"formula": "Rb2PrGdO4", "space_group": "P-3m1", "property": "relaxed structure and formation energy", "method": {"name": "r²SCAN", "program": "our DFT code", "known_error": "On compounds of trivalent lanthanides with 4f in the core in our tests, it missed measured volumes by 1.5% and five formation enthalpies by 0.1 eV per atom on average. Its competing phases and elements may have used any of our builds. Put on one zero, their energies agreed within 0.13 meV per atom in nine of ten, but about one magnetic run in fifty ended in another state."}, "notes": ["A learned potential took the relaxation's first steps, and DFT finished it. No distortion of lower symmetry was looked for, except any that an order of spins or orbitals brings, so the crystal may be unstable against one.", "The hull is built from a list of measured and predicted phases of these elements, in the same method. Most of those were relaxed by a learned potential and then loosely by DFT, which in a few left the potential's cell as it was.", "A label such as O1 counts that element's sites, in the structure's order.", "Our list of phases has no other structure of this formula, so none was compared.", "Pr is calculated as trivalent, with its 4f electrons held in the core, so their moment and levels are left out. Its PAW file is pslibrary's, regenerated with an added f projector that was set by agreement with VASP.", "Holding 4f in the core leaves false steps in formation energy from one lanthanide to the next. In our tests against measurement, and relative to La₂O₃, the sesquioxides in plain r²SCAN are bound too weakly by 0.4 eV for each Pr, 0.25 for Nd and 0.1 for Sm, and too strongly by up to 0.1 for Tb to Er and 0.2 for Tm. Gd's and Lu's, with 4f in the valence, are 0.15 and 0.2 too weak on that scale. The steps are smaller in alloys. The energy above the hull mostly cancels these steps. A frozen 4f shell overstates the lanthanides' contraction. In our r²SCAN tests against measured cells, insulators' volumes were typically 2% too large with Pr or Nd and 1 to 2% too small with Dy to Tm, against 0.5% too large with Y, La or Lu. Pr's filled 4f level can really lie above the anions' bands, and narrow the gap greatly. Pr₂O₃'s measured optical gap is 3.9 eV (quoted by Boust et al., arXiv:2110.00400), while in our test HSE06 gave 5.3 with Pr's 4f shell frozen.", "Its gap is called direct or indirect in the zone of the magnetic cell, which is twice as large as the crystal's primitive cell and folds its bands.", "The gap in r²SCAN is usually too narrow, unless a real 4f level lies inside it.", "r²SCAN can choose the wrong magnetic order, or give one to a crystal that really has none."], "structure": {"cell": {"a": 3.61, "c": 13.104}, "sites": [["Rb", "2d", "1/3", "2/3", 0.2536], ["Pr", "1a", 0, 0, 0], ["Gd", "1b", 0, 0, 0.5], ["O", "2d", "1/3", "2/3", 0.5868], ["O", "2d", "1/3", "2/3", 0.9054]], "relaxed_in": "r²SCAN", "before_relaxation": {"source": "a calculated one from the Open Quantum Materials Database", "space_group": "P-3m1", "cell": {"a": 3.585, "c": 12.966}, "sites": [["Rb", "2d", "1/3", "2/3", 0.253], ["Pr", "1a", 0, 0, 0], ["Gd", "1b", 0, 0, 0.5], ["O", "2d", "1/3", "2/3", 0.5877], ["O", "2d", "1/3", "2/3", 0.9042]]}}, "values": {"formation_energy_eV_per_atom": -2.794, "energy_above_hull_meV_per_atom": 9, "band_gap_eV": 3.8, "gap_is_direct": false, "least_direct_gap_eV": 3.85, "density_g_per_cm3": 5.99, "volume_Å3_per_atom": 18.49, "magnetic_order_without_the_4f_moments_of_Pr": "antiferromagnetic", "kind_of_order_is_decided_in_this_method": true, "net_moment_without_the_4f_moments_of_Pr_μB_per_formula_unit": 0.0, "dimensions_of_bonding": 3, "is_polar": false, "nearest_neighbours_Å": {"Gd–O": 2.37, "Pr–O": 2.43, "Rb–O": 2.95}, "neighbours": {"Rb": "6 O at 2.95 Å [RbO₆ trigonal prism]", "Pr": "6 O at 2.43 Å [PrO₆ octahedron, angles 84 to 96°]", "Gd": "6 O at 2.37 Å [GdO₆ octahedron, angles 81 to 99°]", "O1": "3 Gd at 2.37 Å and 3 Rb at 2.95 Å", "O2": "3 Pr at 2.43 Å and 3 Rb at 2.95 Å"}, "shortest_distances_of_other_pairs_Å": {"Rb–Rb": 3.61, "Pr–Pr": 3.61, "Gd–Gd": 3.61, "Rb–Gd": 3.84, "Rb–Pr": 3.92}, "lowest_mixture_of_other_formulas": [{"formula": "RbGdO2", "space_group": "R-3m", "share_of_atoms": 0.5, "formation_energy_eV_per_atom": -2.863, "structure_is_from": "the Materials Project"}, {"formula": "RbPrO2", "space_group": "R-3m", "share_of_atoms": 0.5, "formation_energy_eV_per_atom": -2.744, "structure_is_from": "the Materials Project"}], "energy_above_that_mixture_meV_per_atom": 9}, "notes_on_the_results": {"notes": ["Through its 6 O, Pr shares edges with 6 Pr. Through its 6 O, Gd shares edges with 6 Gd. That count leaves out Rb.", "The formation energy is relative to bcc Rb, double hcp Pr, ferromagnetic hcp Gd and O₂ molecules."]}, "run_times": {"relaxation_and_ground_state": ["The learned potential PET-OMat, first guess at the structure, which DFT may not use (8 atoms): 9 s on 4 vCPUs (AMD EPYC).", "Our DFT code, r²SCAN single point, 8 runs (spin-polarised): from 14 s (8 atoms, 98 k-points, light settings) to 35 s (16 atoms, 48 k-points, light settings) on 4 vCPUs (Intel Xeon), summing to 3.1 min.", "Our DFT code, r²SCAN single point, 3 runs (spin-polarised): from 26 s (16 atoms, 144 k-points) to 46 s (32 atoms, 24 k-points, light settings) on 16 vCPUs (Intel Xeon), summing to 1.7 min.", "Our DFT code, r²SCAN relaxation (8 atoms, 98 k-points, spin-polarised, 6 steps): 28 s on 4 vCPUs (Intel Xeon).", "Our DFT code, r²SCAN single point with band energies, 2 runs (16 atoms, 144 k-points, spin-polarised): 15 s (bands at 72 k-points) and 24 s (bands at 26 k-points) on 16 vCPUs.", "Together these used 52 vCPU-minutes."]}}